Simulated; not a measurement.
{"formula": "Sr3Mn2ZrO9", "space_group": "P-3m1", "property": "electric field gradients and quadrupole couplings", "method": {"name": "r²SCAN+U (U = 1.7 eV on Mn)", "program": "dft", "known_error": "In our tests on 74 crystals, none a known magnet or with a U, 83 quadrupole couplings lay typically 10% from the measured ones, but small ones can be far off, and in four salts with nearly degenerate d orbitals Fe's Mössbauer splittings were mostly 1.6 to 3 times too large."}, "notes": ["The gradients are for atoms at rest. Vzz is the tensor's principal value of largest size. A coupling is the size of eQVzz/h, for the isotope's tabulated quadrupole moment Q (Stone, IAEA, INDC(NDS)-0833, 2021). A site's number counts its element's sites in the structure's order.", "The gradients are those of the magnetic state, whose order, uneven filling of the orbitals or slight distortion can give a site a gradient or an asymmetry that the structure's symmetry forbids. Where it makes a site's atoms differ, the largest is given. An NQR line leaves out the hyperfine field of that order, which would split it.", "The remaining notes are on the crystal's structure and ground state.", "In our tests on oxides, the gap in r²SCAN with a U missed measured ones by 0.5 eV on average, and was about as often too wide as too narrow.", "r²SCAN+U can choose the wrong magnetic order, or give one to a crystal that really has none."], "structure": {"cell": {"a": 5.514, "c": 6.796}, "sites": [["Sr", "1a", 0, 0, 0], ["Sr", "2d", "1/3", "2/3", 0.3158], ["Mn", "2d", "1/3", "2/3", 0.8392], ["Zr", "1b", 0, 0, 0.5], ["O", "3e", 0.5, 0, 0], ["O", "6i", 0.1741, 0.8259, 0.6781]], "relaxed_in": "r²SCAN+U (U = 1.7 eV on Mn)", "starting_structure": "a calculated one from the Alexandria database"}, "values": {"sites": {"Sr1": {"Vzz_1e21_V_per_m2": 1.41, "asymmetry": 0.0, "isotope": "87Sr", "quadrupole_coupling_size_MHz": 10.4, "highest_NQR_line_MHz": 1.73}, "Sr2": {"Vzz_1e21_V_per_m2": -0.21, "asymmetry": 0.0, "isotope": "87Sr", "quadrupole_coupling_size_MHz": 1.55, "highest_NQR_line_MHz": 0.258}, "Mn": {"Vzz_1e21_V_per_m2": 0.056, "asymmetry": 0.0, "Vzz_axis": "along c", "isotope": "55Mn", "quadrupole_coupling_size_MHz": 0.445, "highest_NQR_line_MHz": 0.133}, "Zr": {"Vzz_1e21_V_per_m2": -1.49, "asymmetry": 0.0, "isotope": "91Zr", "quadrupole_coupling_size_MHz": 6.36, "highest_NQR_line_MHz": 1.91}, "O1": {"Vzz_1e21_V_per_m2": 11.0, "asymmetry": 0.02, "isotope": "17O", "quadrupole_coupling_size_MHz": 6.81, "highest_NQR_line_MHz": 2.04}, "O2": {"Vzz_1e21_V_per_m2": 6.55, "asymmetry": 0.03, "isotope": "17O", "quadrupole_coupling_size_MHz": 4.06, "highest_NQR_line_MHz": 1.22}}}, "ground_state": {"method": "r²SCAN+U", "program": "dft", "energy_above_hull_meV_per_atom": 13, "magnetic_order": "antiferromagnetic"}, "notes_on_the_results": {"notes": ["By Löwdin's projections, Mn's d orbitals hold 4.96 electrons, and dxy + dx²−y² − (dxz + dyz)/2 − dz² is 0.00, with z along the axis of Vzz. These counts move charge from anions to cations, so they compare only between sites with like neighbours, and to about 0.03 electron. A positive imbalance makes Vzz more positive, but uneven p orbitals, which aren't counted, often outweigh it."]}, "run_times": {"this_property": ["r²SCAN+U single point with electric field gradients (15 atoms, 288 k-points, spin-polarised): 18 s on 16 vCPUs (AMD EPYC).", "r²SCAN+U single point (15 atoms, 288 k-points, spin-polarised): 23 s on 16 vCPUs (AMD EPYC).", "Together these used 11 vCPU-minutes."]}}